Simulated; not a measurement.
{"formula": "Cu2ZrTeSeS", "space_group": "C2/m", "property": "electric field gradients and quadrupole couplings", "method": {"name": "r²SCAN", "program": "dft", "known_error": "In our tests on 74 crystals, 83 quadrupole couplings of various elements lay typically 10% from the measured ones, and within 25% four times in five, though small ones can be far off."}, "notes": ["The gradients are for atoms at rest. Vzz is the tensor's principal value of largest size. A coupling is the size of eQVzz/h, for the isotope's tabulated quadrupole moment Q (Stone, IAEA, INDC(NDS)-0833, 2021). A site's number counts its element's sites in the structure's order.", "Spin–orbit coupling is left out, which can move the gradients at and beside Te. In our tests it moved some heavy elements' by next to nothing, and Bi's in Bi₂Se₃ by over half.", "The remaining notes are on the crystal's structure and ground state.", "r²SCAN puts Cu's and Ag's filled d levels too high, so such a compound's gap is typically 0.6 to 1.1 eV too narrow, and can close."], "structure": {"cell": {"a": 19.97, "b": 3.934, "c": 7.288, "beta": 103.36}, "sites": [["Cu", "4i", 0.0506, 0, 0.155], ["Cu", "4i", 0.2888, 0, 0.5803], ["Zr", "4i", 0.3604, 0, 0.9678], ["Te", "4i", 0.252, 0, 0.2197], ["Se", "4i", 0.0719, 0, 0.8276], ["S", "4i", 0.4068, 0, 0.6901]], "relaxed_in": "r²SCAN", "starting_structure": "a calculated one from the Open Quantum Materials Database"}, "values": {"sites": {"Cu1": {"Vzz_1e21_V_per_m2": 3.64, "asymmetry": 0.54, "Vzz_axis": "at 82° to its shortest bond (to S)", "isotope": "63Cu", "quadrupole_coupling_size_MHz": 19.4, "highest_NQR_line_MHz": 10.1}, "Cu2": {"Vzz_1e21_V_per_m2": -3.14, "asymmetry": 0.79, "Vzz_axis": "towards a neighbouring S", "isotope": "63Cu", "quadrupole_coupling_size_MHz": 16.7, "highest_NQR_line_MHz": 9.19}, "Zr": {"Vzz_1e21_V_per_m2": -5.02, "asymmetry": 0.45, "isotope": "91Zr", "quadrupole_coupling_size_MHz": 21.4, "highest_NQR_line_MHz": 6.18}, "Te": {"Vzz_1e21_V_per_m2": -11.8, "asymmetry": 0.52}, "Se": {"Vzz_1e21_V_per_m2": 11.4, "asymmetry": 0.78}, "S": {"Vzz_1e21_V_per_m2": -7.55, "asymmetry": 0.05, "isotope": "33S", "quadrupole_coupling_size_MHz": 12.7, "highest_NQR_line_MHz": 6.34}}}, "ground_state": {"method": "r²SCAN", "program": "dft", "energy_above_hull_meV_per_atom": 44, "magnetic_order": "none"}, "notes_on_the_results": {"notes": ["By Löwdin's projections, Cu1's d orbitals hold 9.74 electrons, and dxy + dx²−y² − (dxz + dyz)/2 − dz² is +0.05, with z along the axis of Vzz; Cu2's d orbitals hold 9.80 electrons, and dxy + dx²−y² − (dxz + dyz)/2 − dz² is 0.00, with z along the axis of Vzz. These counts move charge from anions to cations, so they compare only between sites with like neighbours, and to about 0.03 electron. A positive imbalance makes Vzz more positive, but uneven p orbitals, which aren't counted, often outweigh it."]}, "run_times": {"this_property": ["r²SCAN single point with electric field gradients (12 atoms, 150 k-points): 37 s on 4 vCPUs (AMD EPYC).", "r²SCAN single point (12 atoms, 150 k-points): 42 s on 4 vCPUs (AMD EPYC).", "Together these used 5.3 vCPU-minutes."]}}